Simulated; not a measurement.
{"formula": "Gd3BiO3", "space_group": "C2/m", "property": "surface energy and band edges", "of": {"face": "(2 0 -1)", "termination": "Bi, with Gd at 1.35 Å beneath it as cut"}, "method": {"name": "r²SCAN on a slab", "program": "dft"}, "notes": ["The cut isn't flat, but goes round some atoms.", "The cut breaks 19.3 Gd–Bi (3.31 to 3.48 Å) and 4.8 Gd–O (2.47 Å) bonds per nm², for the two new faces together.", "The slab is bare and stoichiometric. A learned potential (PET-OMat, with Tb for Gd) chose its cut and starting positions, from which r²SCAN relaxed it, with its middle held.", "The values leave out spin–orbit coupling.", "The remaining notes are on the crystal's structure and ground state.", "The ground state's band edges weren't searched for again with spin–orbit coupling, so its gap with that may be too wide. The ground state's two gaps alone don't show whether spin–orbit coupling has inverted the bands.", "r²SCAN can choose the wrong magnetic order, or give one to a crystal that really has none."], "caution": "Some of these results are doubtful; see the notes after them.", "structure": {"cell": {"a": 13.318, "b": 3.953, "c": 11.896, "beta": 118.63}, "sites": [["Gd", "4i", 0.1212, 0, 0.4404], ["Gd", "4i", 0.1292, 0, 0.9025], ["Gd", "4i", 0.347, 0, 0.7952], ["Bi", "4i", 0.3799, 0, 0.3195], ["O", "4i", 0.0626, 0, 0.1958], ["O", "4i", 0.3104, 0, 0.5912], ["O", "4i", 0.339, 0, 0.9873]], "relaxed_in": "r²SCAN", "starting_structure": "a calculated one from the Materials Project", "slab": {"atoms": 84, "thickness_A": 19.9, "surface_cell": {"a": 7.91, "b": 10.67, "gamma": 100.7}}}, "values": {"surface_energy_J_per_m2": null, "ionisation_energy_eV": null, "electron_affinity_eV": null}, "ground_state": {"method": "r²SCAN", "program": "dft", "energy_above_hull_meV_per_atom": 8, "magnetic_order": "antiferromagnetic"}, "notes_on_the_results": {"notes": ["The slab, or the cell that it's set against, may not have kept the crystal's state of spins and orbitals, since the slab has under a quarter of that cell's gap. So its figures are unreliable, and none is given as a value.", "The remaining notes are on the crystal's structure and ground state.", "At its size, the gap in r²SCAN is typically 20 to 40% too narrow, by our tests, and can be under half the real one."], "on_the_method": {"known_error": "None applies, since it gives no value."}}, "run_times": {"this_property": ["The learned potential PET-OMat, first guess at the structure, which DFT may not use (28 atoms): 8 s on 4 vCPUs (Intel Xeon).", "The learned potential PET-OMat, screening and relaxations of candidate slabs, 5 runs: from 14 s (at most 96 atoms) to 3.3 min (at most 96 atoms, 11 faces) on 16 vCPUs, summing to 8.9 min.", "r²SCAN relaxation in a fixed cell, 7 runs (spin-polarised, cell with vacuum): from 9.6 min (56 atoms, 6 k-points, 9 steps) to 62 min (112 atoms, 3 k-points, 11 steps) on 16 vCPUs, summing to 4.1 h.", "r²SCAN relaxation in a fixed cell, 5 runs (spin-polarised, cell with vacuum): from 26 min (84 atoms, 20 k-points, 4 steps) to 5.5 h (168 atoms, 10 k-points, 8 steps) on 32 vCPUs, summing to 9.3 h.", "r²SCAN single point, 10 runs (spin-polarised): from 5.8 min (28 atoms, 420 k-points) to 56 min (112 atoms, 21 k-points, cell with vacuum) on 32 vCPUs, summing to 3.4 h.", "r²SCAN single point, 3 runs (56 atoms, 6 k-points, spin-polarised, cell with vacuum): 3.2 to 6.5 min each on 16 vCPUs (AMD EPYC), summing to 14 min.", "r²SCAN single point with band energies (84 atoms, 35 k-points, bands at 17 k-points, spin-polarised, cell with vacuum): 39 min on 32 vCPUs (Intel Xeon).", "r²SCAN single point with band energies, 2 runs (28 atoms, bands at 1 k-point, spin-polarised): 76 s (18 k-points) and 2.1 min (40 k-points) on 16 vCPUs.", "HSE06 single point with band energies, 2 runs (28 atoms, 18 k-points, bands at 2 k-points, spin-polarised): 8.4 to 14 min each on 32 vCPUs (AMD EPYC).", "PBEsol+U single point, 2 runs (28 atoms, 6 k-points, spin-polarised): 16 to 35 s each on 4 vCPUs (AMD EPYC).", "PBEsol+U search for the lowest filling of the orbitals (28 atoms, 6 k-points, spin-polarised, light settings): 20 s on 4 vCPUs (AMD EPYC).", "HSE06 single point, with its SCF unconverged (56 atoms, 6 k-points, spin-polarised, cell with vacuum): 19 min on 32 vCPUs (AMD EPYC).", "HSE06 single point, unfinished, 3 runs (56 atoms, 6 k-points, spin-polarised, cell with vacuum): 5.0 h each on 32 vCPUs (AMD EPYC), summing to 15 h.", "r²SCAN single point, out of memory (168 atoms, 21 k-points, spin-polarised, cell with vacuum): 61 s on 32 vCPUs (Intel Xeon).", "Together these used 1004 vCPU-hours.", "These runs were for 4 cuts of its faces together."]}}